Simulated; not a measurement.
{"formula": "AgIn5S8", "space_group": "F-43m", "property": "shifts of the vibrations at Γ with pressure", "method": {"name": "harmonic modes at Γ, from force constants by perturbation theory in r²SCAN, in cells with 2% less and more volume, with the shape and atoms relaxed", "program": "The DFT code, with our own scripts for the modes and their slopes", "known_error": "In our tests on 14 insulators without moments, half of 62 measured slopes, all under 10 cm⁻¹ per GPa, were met within 0.4, and nine in ten within 1.1."}, "notes": ["A Grüneisen parameter is −d ln ν/d ln V, and a slope is that times the frequency over the bulk modulus, both at zero pressure and 0 K.", "Under 50 cm⁻¹ neither a Grüneisen parameter nor a slope counts as a value, since a small error in the forces can change them much.", "In our tests, two codes' Grüneisen parameters differed by up to 0.15 for lines above 170 cm⁻¹, and mostly by up to 0.4 for those from 90 to 150, and none under 90 was compared. For a line near 90 cm⁻¹ that pressure softens fast, they were −5.9 and −4.4.", "Polar modes are taken at their transverse frequencies.", "The remaining notes are on the crystal's structure and ground state.", "r²SCAN puts Cu's and Ag's filled d levels too high, so such a compound's gap is typically 0.6 to 1.1 eV too narrow, and can close."], "caution": "The crystal's structure or ground state is in some doubt; see the notes after the results.", "values": {"highest_mode_slope_cm-1_per_GPa": 7.5, "highest_mode_gruneisen_parameter": 1.49, "least_gruneisen_parameter_of_modes_from_50_cm-1": 0.7, "modes": [{"frequency_cm-1": 47, "symmetry": "T1", "allowed_in": "neither Raman nor infrared", "gruneisen_parameter": null, "slope_cm-1_per_GPa": null, "kinetic_energy_and_motion": "In 85%, S 15%"}, {"frequency_cm-1": 68, "symmetry": "T2", "allowed_in": "Raman and infrared", "gruneisen_parameter": 0.7, "slope_cm-1_per_GPa": 0.6, "kinetic_energy_and_motion": "Ag 57%, In 32%"}, {"frequency_cm-1": 81, "symmetry": "E", "allowed_in": "Raman", "gruneisen_parameter": 0.8, "slope_cm-1_per_GPa": 0.9, "kinetic_energy_and_motion": "In 92%"}, {"frequency_cm-1": 90, "symmetry": "T2", "allowed_in": "Raman and infrared", "gruneisen_parameter": 0.8, "slope_cm-1_per_GPa": 1.0, "kinetic_energy_and_motion": "In 70%, Ag 19%"}, {"frequency_cm-1": 161, "symmetry": "T2", "allowed_in": "Raman and infrared", "gruneisen_parameter": 1.5, "slope_cm-1_per_GPa": 3.3, "kinetic_energy_and_motion": "In 78%"}, {"frequency_cm-1": 173, "symmetry": "T1", "allowed_in": "neither Raman nor infrared", "gruneisen_parameter": 1.48, "slope_cm-1_per_GPa": 3.5, "kinetic_energy_and_motion": "S 99%"}, {"frequency_cm-1": 185, "symmetry": "E", "allowed_in": "Raman", "gruneisen_parameter": 1.26, "slope_cm-1_per_GPa": 3.2, "kinetic_energy_and_motion": "S 99%"}, {"frequency_cm-1": 186, "symmetry": "A1", "allowed_in": "Raman", "gruneisen_parameter": 0.87, "slope_cm-1_per_GPa": 2.2, "kinetic_energy_and_motion": "In 97%"}, {"frequency_cm-1": 206, "symmetry": "T2", "allowed_in": "Raman and infrared", "gruneisen_parameter": 1.76, "slope_cm-1_per_GPa": 5.0, "kinetic_energy_and_motion": "S 70%, In 30%; stretches In–S"}, {"frequency_cm-1": 229, "symmetry": "T1", "allowed_in": "neither Raman nor infrared", "gruneisen_parameter": 1.47, "slope_cm-1_per_GPa": 4.6, "kinetic_energy_and_motion": "S 85%; stretches In–S"}, {"frequency_cm-1": 248, "symmetry": "T2", "allowed_in": "Raman and infrared", "gruneisen_parameter": 1.75, "slope_cm-1_per_GPa": 6.0, "kinetic_energy_and_motion": "S 86%; stretches In–S"}, {"frequency_cm-1": 278, "symmetry": "E", "allowed_in": "Raman", "gruneisen_parameter": 1.24, "slope_cm-1_per_GPa": 4.7, "kinetic_energy_and_motion": "S 93%; stretches In–S"}, {"frequency_cm-1": 283, "symmetry": "T2", "allowed_in": "Raman and infrared", "gruneisen_parameter": 1.72, "slope_cm-1_per_GPa": 6.7, "kinetic_energy_and_motion": "S 93%; stretches In–S"}, {"frequency_cm-1": 320, "symmetry": "T2", "allowed_in": "Raman and infrared", "gruneisen_parameter": 1.65, "slope_cm-1_per_GPa": 7.3, "kinetic_energy_and_motion": "S 90%; stretches In–S and Ag–S"}, {"frequency_cm-1": 338, "symmetry": "A1", "allowed_in": "Raman", "gruneisen_parameter": 1.76, "slope_cm-1_per_GPa": 8.2, "kinetic_energy_and_motion": "S 99%; stretches In–S"}, {"frequency_cm-1": 366, "symmetry": "A1", "allowed_in": "Raman", "gruneisen_parameter": 1.49, "slope_cm-1_per_GPa": 7.5, "kinetic_energy_and_motion": "S 98%; stretches In–S and Ag–S"}], "bulk_modulus_GPa": 73}, "structure": {"cell": {"a": 10.882}, "sites": [["Ag", "4a", 0, 0, 0], ["In", "4c", 0.25, 0.25, 0.25], ["In", "16e", 0.6309, 0.6309, 0.6309], ["S", "16e", 0.3839, 0.3839, 0.3839], ["S", "16e", 0.8676, 0.8676, 0.8676]], "relaxed_in": "r²SCAN", "starting_structure": "a calculated one from the Materials Project"}, "ground_state": {"method": "r²SCAN", "program": "dft", "energy_above_hull_meV_per_atom": 0, "magnetic_order": "none"}, "notes_on_the_results": {"notes": ["A separate calculation of its harmonic spectrum, by frozen waves, found no imaginary mode at its own wavevectors.", "The remaining notes are on the crystal's structure and ground state.", "Learned potentials relaxed some other structures of this formula and put them higher, and DFT didn't calculate them, so one may still be lower."]}, "run_times": {"this_property": ["r²SCAN relaxation in a fixed cell, 3 runs (14 atoms, 5×5×5 k-mesh): from 9 s (1 step) to 13 s (4 steps) on 16 vCPUs (AMD EPYC), summing to 34 s.", "r²SCAN DFPT Γ-point phonons with their ground state, 4 runs (14 atoms): from 61 s (5×5×5 k-mesh) to 3.8 min (8×8×8 k-mesh) on 16 vCPUs (Intel Xeon), summing to 11 min.", "Together these used 3.0 vCPU-hours."]}}